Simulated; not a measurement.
{"step": "Al(Cp)* → Al* + (Cp)*", "abbreviations": {"Cp": "cyclopentadienyl, C5H5"}, "face": "γ-TiAl(110)", "about": "Part of a network of reactions for the thermal atomic layer deposition of TiAl on itself. The slab was cut from the crystal at rev-vdW-DF2's lattice (a = 2.808, c = 4.064 Å), and is 8.4 Å thick, with its lowest 57% of atoms held and Al outermost. Its indices are those of the usual four-atom cell, whose a is √2 times that one. In rev-vdW-DF2 it had the lowest surface energy, by only 1 to 3%, of 8 endings of 5 low-index faces that aren't polar, each in its smallest cell, at chemical potentials midway between those of the film's equilibria with its two neighbouring solids. In rev-vdW-DF2's tests of this slab with Cl, CO and an adatom, a finer k-mesh than the energies' moved an energy of adsorption by up to 0.02 eV (1.3%), a wider cell (where the site was the same) by 0.02 eV (1.4%), and more held layers by 0.09 eV (6.0%), where the percentages are of those energies' mean size. The film is taken to be this form of the crystal, though it may grow in another, or be amorphous. The clean slab has no moment in rev-vdW-DF2, but r²SCAN+rVV10 has a magnetic state that is 5 meV an atom lower, which isn't used.", "method": "Plane-wave PAW DFT in our DFT code. rev-vdW-DF2 made the structures and vibrations, from starts that learned potentials proposed, and r²SCAN+rVV10, optB88-vdW and RPBE are single points on those structures. optB88-vdW is close kin to rev-vdW-DF2, so their agreement shows little, and RPBE has no dispersion, so it binds large fragments too weakly. A star marks what is adsorbed. Each fragment is alone in its cell on a clean face, where a film that grows is crowded and rough. Energies are electronic, with no zero-point energy unless they say so. The slab is Al48Ti36, with its lowest 48 atoms held, in a cell of 1.37 nm² by 25 Å, with a dipole correction. Its k-mesh is 2×2 shifted for structures and 3×3 for energies, which are extrapolated from a Gaussian smearing of 0.2 eV. Each energy had a search for lower electronic states. rev-vdW-DF2's also tested for a magnet, and the other methods have spin only where it found one. Wavenumbers are with the slab held still, so by the reduced mass the stretch of a bond to one of its atoms is too low, by up to about half where that atom is much the lighter. Reactants and products are each at their lowest found, and apart, from runs that aren't among those timed here. Free molecules and solids were relaxed in rev-vdW-DF2 too, in cells and meshes of their own, and each method has one cutoff for them and the slab. Atoms count as bonded within 1.22 times the sum of their covalent radii plus 0.1 Å, and hollows of different stacking aren't told apart.", "search": "The learned potential PET-MAD began 32 scans, and refined the lowest, which it also tried at 24 other places. Another learned potential climbed from 32 copies of the lowest tops. DFT tried 4 of the lowest paths, and a lower one may exist. Moves between sites and conformers are taken to be faster than the step. One calculator jumped between all these structures, which is the likely cause of any warning on its trajectory's energy.", "known_errors": ["Against 15 barriers of small molecules on Ru, Rh, Ir and NiAl, derived from measurements (three are those of functionals that match molecular beams, one of them RPBE), the mean absolute error was 0.41 eV (46% of the mean size) in rev-vdW-DF2, 0.50 (55%) in r²SCAN+rVV10, 0.35 (39%) in optB88-vdW and 0.16 (18%) in RPBE. On average rev-vdW-DF2 put the 7 from the gas 0.56 eV (77%) too low, the 5 splittings on the surface 0.29 eV (31%) too low and the 3 recombinations 0.28 eV (22%) too high. In rev-vdW-DF2, 29 differences between them of over 0.2 eV (0.87 on average) were 58% off, and 86% had the right sign. So rev-vdW-DF2 missed our pass mark (0.2 eV and 25%, with differences under 50% off and 85% right in sign). RPBE met it. Trends between faces are barely tested. No measured case had a halogen, a precursor or a large ligand, or was on Mo or a silicide.", "In all 26 whole reactions that were checked against tabulated enthalpies (of metal halides, carbonyls and RuO₄), all four methods put the way from the gaseous precursor to the film too far uphill, by a mean 1.6 to 1.9 eV a molecule (47% to 57% of the mean size). Their spread doesn't show this error, and how it's shared among the steps is unknown.", "A random 162 steps were searched again on PET-MAD alone, about three times as hard and from another seed. In rev-vdW-DF2 its top was over 0.1 eV lower (about 14% of a typical barrier) in 24, and that much higher in 11. Only 10 of the lower ones were converged saddles that lead to the products, and those were at most 0.5 eV lower.", "As a test of the program alone, VASP made r²SCAN+rVV10 single points on the same structures for 1099 steps of smaller fragments without spin. Its barriers differed from our DFT code's by a mean 0.004 eV (0.6% of their mean size), and by at most 0.03."], "outcome": "The top is a saddle that was converged on DFT's forces, with a negative curvature along its mode. DFT relaxations from its two sides gave the structures before and after it. Those could stop at 0.05 eV/Å, so either may be a shelf and no true minimum.", "top_above_the_reactants_eV": {"rev-vdW-DF2": 1.02, "r²SCAN+rVV10": 1.28, "optB88-vdW": 0.98, "RPBE": 1.15, "range": "0.30 eV, 27% of their mean size (0.30 eV without RPBE)"}, "top_above_the_free_molecule_eV": {"rev-vdW-DF2": -1.0, "r²SCAN+rVV10": -1.17, "optB88-vdW": -0.98, "RPBE": -0.24, "range": "0.93 eV, 110% of their mean size (0.19 eV without RPBE)", "signs": "agree"}, "reaction_energy_eV": {"rev-vdW-DF2": 0.85, "r²SCAN+rVV10": 1.09, "optB88-vdW": 0.81, "RPBE": 1.01, "range": "0.28 eV, 30% of their mean size (0.28 eV without RPBE)", "signs": "agree"}, "rates": {"about": "By transition-state theory, at kT/h over the highest in free energy of the top and the two sides, with no tunnelling, diffusion or count of equivalent paths. Where two fragments meet, a constant is per site, and is to be multiplied by both coverages. The adsorbate's atoms vibrate harmonically on a rigid slab, with imaginary modes and those under 50 cm⁻¹ raised to that, which understates the entropy of what is loosely bound.", "°C": [200, 300, 400], "forward": {"rev-vdW-DF2_zero_point_change_to_the_top_eV": -0.05, "rev-vdW-DF2_prefactor_over_the_top_at_300_°C_per_s": "3.7e+12", "log10_rate_constant_per_s": {"rev-vdW-DF2": [2.2, 4.1, 5.4], "r²SCAN+rVV10": [-0.6, 1.8, 3.4], "optB88-vdW": [2.7, 4.4, 5.7], "RPBE": [0.8, 2.9, 4.4], "range": [3.3, 2.6, 2.3], "range_without_RPBE": [3.3, 2.6, 2.3]}}, "backward": {"rev-vdW-DF2_zero_point_change_to_the_top_eV": -0.01, "rev-vdW-DF2_prefactor_over_the_top_at_300_°C_per_s": "2.5e+12", "log10_rate_constant_per_s": {"rev-vdW-DF2": [10.7, 11.0, 11.2], "r²SCAN+rVV10": [10.5, 10.8, 11.1], "optB88-vdW": [10.7, 11.0, 11.2], "RPBE": [11.1, 11.3, 11.5], "range": [0.6, 0.5, 0.4], "range_without_RPBE": [0.2, 0.2, 0.1]}}, "from_the_gas": {"about": "Of an ideal gas that is trapped at every collision, and then either leaves or takes this step, on 15 sites a nm².", "collisions_per_site_and_s_at_10_Pa": [8400.0, 7600.0, 7100.0], "log10_chance_per_collision": {"rev-vdW-DF2": [0.0, 0.0, 0.0], "r²SCAN+rVV10": [0.0, 0.0, 0.0], "optB88-vdW": [0.0, 0.0, 0.0], "RPBE": [-1.3, -1.6, -1.8], "range": [1.3, 1.6, 1.8], "range_without_RPBE": [0.0, 0.0, 0.0]}}}, "in_rev-vdW-DF2": {"apart": {"Al(Cp)*": "Al to 4 Al and 1 Ti", "Al*": "Al to 4 Al and 1 Ti", "(Cp)*": "C to 1 Al (×2)"}, "along_the_path": {"before": {"eV_against_the_top_on_the_structures_mesh": -0.95, "parting_Al1–C2_Å": 2.07, "bonded": "Al to 4 Al and 1 Ti"}, "top": {"eV_against_the_top_on_the_structures_mesh": 0.0, "parting_Al1–C2_Å": 3.08, "bonded": "Al to 4 Al and 1 Ti; C to 1 Al"}, "after": {"eV_against_the_top_on_the_structures_mesh": -0.15, "parting_Al1–C2_Å": 3.79, "bonded": "Al to 2 Al and 2 Ti; C to 1 Al (×2)"}}, "at_the_top": {"bonds_to_the_slab_Å": {"Al1–Ti(s)": [2.6], "Al1–Al(s)": [2.67, 2.73, 2.86, 2.92], "C6–Al(s)": [2.22]}, "own_bonds_Å": {"C2–C4": 1.39, "C4–C6": 1.44, "C6–C8": 1.44, "C2–C10": 1.44, "C8–C10": 1.41}, "bader_charge_e": -0.83, "bader_charges_e": {"Al1": -0.14, "C2": -0.08, "C4": -0.07, "C6": -0.41, "C8": -0.14, "C10": -0.16}, "work_function_eV": {"clean": 4.29, "with_it": 4.23}, "d_band_centre_of_the_bonded_atoms_when_clean_eV": 1.13, "moment_of_the_cell_μB": 0.48, "largest_move_of_a_slab_atom_Å": 0.22, "wavenumbers_cm-1": "43i 41 62 64 114 160 205 219 226 576 581 699 712 741 808 816 836 858 976 993 1039 1051 1102 1235 1314 1351 1394 1433 3069 3100 3112 3129 3137", "structure_Å": "Al1 0.00 0.00 1.12; C2 -0.73 2.24 3.10; H3 0.23 1.87 3.45; C4 -1.02 3.57 2.81; H5 -0.33 4.41 2.87; C6 -2.40 3.66 2.40; H7 -3.02 4.55 2.49; C8 -2.94 2.32 2.49; H9 -3.99 2.06 2.36; C10 -1.92 1.46 2.90; H11 -2.05 0.41 3.18; Ti(s) -0.09 -0.25 -1.47; Al(s) -2.14 -1.64 0.00; Al(s) 2.07 -1.61 -0.01; Al(s) -2.25 1.14 0.09; Al(s) 2.14 1.17 0.02; Al(s) -2.09 3.94 0.22"}}, "notes": ["No barrier was sought between the gas and its adsorbed state."], "doubts": ["Some of these results are doubtful; see the notes after them."], "notes_on_the_results": {"doubts": ["The top has a moment, but r²SCAN+rVV10 would make the whole slab a magnet. So that method ran without spin, and its energy includes rev-vdW-DF2's change with spin, of -0.00 eV.", "The top has a moment in RPBE that differs from rev-vdW-DF2's by over 2 μB, so that energy may include the slab's own magnetism."]}, "run_times": ["a search for a fragment's poses with the learned potential PET-MAD (95 atoms): 680 s on 16 vCPUs (AMD EPYC).", "a search for a step's saddles with the learned potential PET-MAD (95 atoms): 3,032 s on 16 vCPUs (AMD EPYC).", "rev-vdW-DF2 search for a saddle and its ends in our DFT code, with the learned potential PET-MAD choosing the steps, 2 runs (95 atoms): 419 to 1,378 s each on 16 vCPUs (AMD EPYC, Intel Xeon).", "rev-vdW-DF2 relaxation of a slab in our DFT code (84 atoms): 24 s on 16 vCPUs (AMD EPYC).", "rev-vdW-DF2 single point on a slab in our DFT code, with a search for lower electronic states, 4 runs (84 to 95 atoms): 22 to 503 s each on 16 vCPUs (AMD EPYC, Intel Xeon).", "r²SCAN+rVV10 single point on a slab in our DFT code, with a search for lower electronic states, 2 runs (84 to 95 atoms): 85 to 308 s each on 16 vCPUs (AMD EPYC, Intel Xeon).", "optB88-vdW single point on a slab in our DFT code, with a search for lower electronic states, 2 runs (84 to 95 atoms): 35 to 568 s each on 16 vCPUs (AMD EPYC, Intel Xeon).", "RPBE single point on a slab in our DFT code, with a search for lower electronic states, 2 runs (84 to 95 atoms): 26 to 576 s each on 16 vCPUs (AMD EPYC, Intel Xeon).", "searches for saddles and their ends with a learned potential, and not DFT (95 atoms): 23 s on one shared H100.", "rev-vdW-DF2 force constants of an adsorbate by finite differences in our DFT code, 2 runs (95 atoms): 576 to 1,148 s each on 16 vCPUs (AMD EPYC, Intel Xeon)."]}